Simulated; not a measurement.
{"material": "amorphous Zr₀.₈Nb₀.₂O₂.₁ on 4H-SiC", "family": "amorphous insulators on GaN and silicon carbide", "design": {"channel": "4H-SiC", "host": "Zr", "guest": "Nb", "share": 0.2, "nitrogen": 0}, "what": "one periodic stack of amorphous Zr₀.₈Nb₀.₂O₂.₁ and 4H-SiC(0001), with two interfaces", "formula": "Nb6Zr24C120H24O75Si120", "method": "Quenched from the melt with the learned potential PET-MAD, and partly relaxed in r²SCAN with the channel's inner planes held. The barriers use this stack's line-up, HSE06 edges for the channel, and dielectric-dependent PBE0 edges for the vibrating glass. The channel is two mirrored halves, whose backs are capped with hydrogen and face each other across a gap.", "check_against_measurements": {"summary": "Barriers for holes were compared with 18 photoemission values from three groups, mostly of simple oxides on GaN. A change of insulator within one group's values was 0.63 eV off, against 1.03 eV for predicting no change, but among the metal oxides alone it was hardly better than predicting no change. Barriers for electrons failed the same check (1.6 eV off, no better than no change), and oxynitrides, the interface's own dipole and the other properties are unchecked.", "properties": {"barrier for holes": {"bar": "missed, with an error in a change of 0.63 eV, where 0.5 was allowed and predicting no change gives 1.03", "least_change_taken_as_resolved": "0.65 eV"}}, "failed": {"barrier for electrons": "an error in a change of 1.63 eV, against a bar of 0.50 and 1.60 for predicting no change"}}, "known_limit": "Against 12 measured cases on GaN and SiC, ten of this method's conduction edges were within about 0.8 eV, as often high as low. MgO's was about 3 eV too low, and that of an oxide of Al and Ti 1.5 eV too high. So a change in the barrier for electrons between insulators was no better than predicting none.", "caveats": ["By our own rule, a cell is partly crystallised if its cations' strongest Bragg peak is over half a perfect crystal's. Glassy ones have 0.15 to 0.4 of it, and some lie between.", "The hybrid's gaps of these glasses can miss those of real films by about 2 eV either way. Silica's is 9.9 eV against a measured 8.9 (Afanas'ev and Stesmans, 2000), and MgO's barriers on GaN are 2.3 eV for holes and 0.1 for electrons, against a measured 1.2 and 2.8 (Supardan and colleagues, 2019)."], "quench_ps": 13.8, "partly_crystallised": false, "strongest_bragg_peak_of_the_cations": 0.405, "barriers_ev": {"electrons": -0.034, "holes": 2.172}, "r2scan_gap_at_one_k_point_ev": 2.269, "largest_force_left_ev_angstrom": 0.107, "structure_from_learned_potential": {"lattice_angstrom": [[9.228, 5.328, 0.0], [-9.228, 5.328, 0.0], [0.0, 0.0, 44.368]], "sites_fractional": [["Si", 0.0013, 0.5034, 0.6177], ["Si", 0.1659, 0.8324, 0.6187], ["Si", 0.001, 0.0036, 0.6187], ["Si", 0.167, 0.3326, 0.6187], ["Si", 0.3314, 0.6663, 0.6178], ["Si", 0.3315, 0.1657, 0.6182], ["Si", 0.4988, 0.5018, 0.6169], ["Si", 0.6671, 0.8327, 0.6172], ["Si", 0.4972, 0.9998, 0.6176], ["Si", 0.6667, 0.3323, 0.6175], ["Si", 0.8294, 0.6654, 0.6176], ["Si", 0.8287, 0.1649, 0.6181], ["C", 0.1662, 0.6671, 0.603], ["C", 0.3312, 0.9994, 0.6038], ["C", 0.1662, 0.1668, 0.6034], ["C", 0.3317, 0.4997, 0.6037], ["C", 0.5, 0.8333, 0.6042], ["C", 0.4999, 0.3338, 0.6044], ["C", 0.6656, 0.667, 0.6028], ["C", 0.833, 0.0006, 0.6039], ["C", 0.6648, 0.1662, 0.6032], ["C", 0.8327, 0.5001, 0.6036], ["C", 0.9983, 0.8339, 0.605], ["C", 0.9984, 0.3331, 0.6051], ["Si", 0.1665, 0.6668, 0.5609], ["Si", 0.3326, 0.9997, 0.5612], ["Si", 0.1664, 0.1665, 0.5612], ["Si", 0.3327, 0.4997, 0.5611], ["Si", 0.4999, 0.8333, 0.5612], ["Si", 0.4998, 0.3332, 0.5612], ["Si", 0.6666, 0.6669, 0.5606], ["Si", 0.8334, 0.0002, 0.5612], ["Si", 0.6664, 0.1666, 0.5609], ["Si", 0.8333, 0.5, 0.561], ["Si", 0.9999, 0.8337, 0.5616], ["Si", 0.9997, 0.3332, 0.5616], ["C", 0.1667, 0.5, 0.5468], ["C", 0.3333, 0.8333, 0.5468], ["C", 0.1667, 1.0, 0.5468], ["C", 0.3333, 0.3333, 0.5468], ["C", 0.5, 0.6667, 0.5468], ["C", 0.5, 0.1667, 0.5468], ["C", 0.6667, 0.5, 0.5468], ["C", 0.8333, 0.8333, 0.5468], ["C", 0.6667, 1.0, 0.5468], ["C", 0.8333, 0.3333, 0.5468], ["C", 0.0, 0.6667, 0.5468], ["C", 0.0, 0.1667, 0.5468], ["Si", 0.1667, 0.5, 0.5042], ["Si", 0.3333, 0.8333, 0.5042], ["Si", 0.1667, 1.0, 0.5042], ["Si", 0.3333, 0.3333, 0.5042], ["Si", 0.5, 0.6667, 0.5042], ["Si", 0.5, 0.1667, 0.5042], ["Si", 0.6667, 0.5, 0.5042], ["Si", 0.8333, 0.8333, 0.5042], ["Si", 0.6667, 1.0, 0.5042], ["Si", 0.8333, 0.3333, 0.5042], ["Si", 0.0, 0.6667, 0.5042], ["Si", 0.0, 0.1667, 0.5042], ["C", 0.1667, 0.6667, 0.4899], ["C", 0.3333, 0.0, 0.4899], ["C", 0.1667, 0.1667, 0.4899], ["C", 0.3333, 0.5, 0.4899], ["C", 0.5, 0.8333, 0.4899], ["C", 0.5, 0.3333, 0.4899], ["C", 0.6667, 0.6667, 0.4899], ["C", 0.8333, 0.0, 0.4899], ["C", 0.6667, 0.1667, 0.4899], ["C", 0.8333, 0.5, 0.4899], ["C", 0.0, 0.8333, 0.4899], ["C", 0.0, 0.3333, 0.4899], ["Si", 0.1667, 0.6667, 0.4474], ["Si", 0.3333, 0.0, 0.4474], ["Si", 0.1667, 0.1667, 0.4474], ["Si", 0.3333, 0.5, 0.4474], ["Si", 0.5, 0.8333, 0.4474], ["Si", 0.5, 0.3333, 0.4474], ["Si", 0.6667, 0.6667, 0.4474], ["Si", 0.8333, 0.0, 0.4474], ["Si", 0.6667, 0.1667, 0.4474], ["Si", 0.8333, 0.5, 0.4474], ["Si", 0.0, 0.8333, 0.4474], ["Si", 0.0, 0.3333, 0.4474], ["C", 1.0, 0.5, 0.4333], ["C", 0.1667, 0.8333, 0.4333], ["C", 0.0, 0.0, 0.4333], ["C", 0.1667, 0.3333, 0.4333], ["C", 0.3333, 0.6667, 0.4333], ["C", 0.3333, 0.1667, 0.4333], ["C", 0.5, 0.5, 0.4333], ["C", 0.6667, 0.8333, 0.4333], ["C", 0.5, 1.0, 0.4333], ["C", 0.6667, 0.3333, 0.4333], ["C", 0.8333, 0.6667, 0.4333], ["C", 0.8333, 0.1667, 0.4333], ["Si", 1.0, 0.5, 0.3907], ["Si", 0.1667, 0.8333, 0.3907], ["Si", 0.0, 0.0, 0.3907], ["Si", 0.1667, 0.3333, 0.3907], ["Si", 0.3333, 0.6667, 0.3907], ["Si", 0.3333, 0.1667, 0.3907], ["Si", 0.5, 0.5, 0.3907], ["Si", 0.6667, 0.8333, 0.3907], ["Si", 0.5, 1.0, 0.3907], ["Si", 0.6667, 0.3333, 0.3907], ["Si", 0.8333, 0.6667, 0.3907], ["Si", 0.8333, 0.1667, 0.3907], ["C", 0.1667, 0.6667, 0.3764], ["C", 0.3333, 0.0, 0.3764], ["C", 0.1667, 0.1667, 0.3764], ["C", 0.3333, 0.5, 0.3764], ["C", 0.5, 0.8333, 0.3764], ["C", 0.5, 0.3333, 0.3764], ["C", 0.6667, 0.6667, 0.3764], ["C", 0.8333, 0.0, 0.3764], ["C", 0.6667, 0.1667, 0.3764], ["C", 0.8333, 0.5, 0.3764], ["C", 0.0, 0.8333, 0.3764], ["C", 0.0, 0.3333, 0.3764], ["H", 0.1667, 0.6667, 0.3523], ["H", 0.3333, 0.0, 0.3523], ["H", 0.1667, 0.1667, 0.3523], ["H", 0.3333, 0.5, 0.3523], ["H", 0.5, 0.8333, 0.3523], ["H", 0.5, 0.3333, 0.3523], ["H", 0.6667, 0.6667, 0.3523], ["H", 0.8333, 0.0, 0.3523], ["H", 0.6667, 0.1667, 0.3523], ["H", 0.8333, 0.5, 0.3523], ["H", 0.0, 0.8333, 0.3523], ["H", 0.0, 0.3333, 0.3523], ["Si", 0.0024, 0.5041, 0.9993], ["Si", 0.1699, 0.8383, 0.9997], ["Si", 1.0, 0.0046, 0.9996], ["Si", 0.1694, 0.3371, 0.0001], ["Si", 0.3358, 0.6728, 0.0008], ["Si", 0.336, 0.17, 0.0007], ["Si", 0.5035, 0.5044, 0.0006], ["Si", 0.6699, 0.8373, 0.9996], ["Si", 0.4995, 0.0042, 0.9997], ["Si", 0.6708, 0.3388, 0.9983], ["Si", 0.8376, 0.6716, 0.9999], ["Si", 0.8359, 0.1721, 0.9978], ["C", 0.1674, 0.6703, 0.0142], ["C", 0.3343, 0.0028, 0.0148], ["C", 0.1673, 0.1696, 0.014], ["C", 0.3351, 0.504, 0.0142], ["C", 0.5039, 0.8382, 0.0136], ["C", 0.5042, 0.337, 0.0142], ["C", 0.6706, 0.6713, 0.014], ["C", 0.8339, 0.005, 0.0136], ["C", 0.6691, 0.1706, 0.0127], ["C", 0.8363, 0.5045, 0.0135], ["C", 0.0027, 0.8384, 0.0135], ["C", 0.0017, 0.3366, 0.0135], ["Si", 0.1664, 0.6671, 0.0567], ["Si", 0.3334, 0.0004, 0.0569], ["Si", 0.1665, 0.167, 0.0566], ["Si", 0.3333, 0.5004, 0.0567], ["Si", 0.501, 0.8343, 0.0565], ["Si", 0.5011, 0.3338, 0.0566], ["Si", 0.6675, 0.6675, 0.0567], ["Si", 0.8332, 0.0012, 0.0564], ["Si", 0.6672, 0.1674, 0.0559], ["Si", 0.8337, 0.5007, 0.0563], ["Si", 0.0006, 0.8343, 0.0564], ["Si", 0.0, 0.3336, 0.0563], ["C", 0.1667, 0.5, 0.0708], ["C", 0.3333, 0.8333, 0.0708], ["C", 0.1667, 1.0, 0.0708], ["C", 0.3333, 0.3333, 0.0708], ["C", 0.5, 0.6667, 0.0708], ["C", 0.5, 0.1667, 0.0708], ["C", 0.6667, 0.5, 0.0708], ["C", 0.8333, 0.8333, 0.0708], ["C", 0.6667, 1.0, 0.0708], ["C", 0.8333, 0.3333, 0.0708], ["C", 0.0, 0.6667, 0.0708], ["C", 0.0, 0.1667, 0.0708], ["Si", 0.1667, 0.5, 0.1135], ["Si", 0.3333, 0.8333, 0.1135], ["Si", 0.1667, 1.0, 0.1135], ["Si", 0.3333, 0.3333, 0.1135], ["Si", 0.5, 0.6667, 0.1135], ["Si", 0.5, 0.1667, 0.1135], ["Si", 0.6667, 0.5, 0.1135], ["Si", 0.8333, 0.8333, 0.1135], ["Si", 0.6667, 1.0, 0.1135], ["Si", 0.8333, 0.3333, 0.1135], ["Si", 0.0, 0.6667, 0.1135], ["Si", 0.0, 0.1667, 0.1135], ["C", 0.1667, 0.6667, 0.1277], ["C", 0.3333, 0.0, 0.1277], ["C", 0.1667, 0.1667, 0.1277], ["C", 0.3333, 0.5, 0.1277], ["C", 0.5, 0.8333, 0.1277], ["C", 0.5, 0.3333, 0.1277], ["C", 0.6667, 0.6667, 0.1277], ["C", 0.8333, 0.0, 0.1277], ["C", 0.6667, 0.1667, 0.1277], ["C", 0.8333, 0.5, 0.1277], ["C", 0.0, 0.8333, 0.1277], ["C", 0.0, 0.3333, 0.1277], ["Si", 0.1667, 0.6667, 0.1703], ["Si", 0.3333, 0.0, 0.1703], ["Si", 0.1667, 0.1667, 0.1703], ["Si", 0.3333, 0.5, 0.1703], ["Si", 0.5, 0.8333, 0.1703], ["Si", 0.5, 0.3333, 0.1703], ["Si", 0.6667, 0.6667, 0.1703], ["Si", 0.8333, 0.0, 0.1703], ["Si", 0.6667, 0.1667, 0.1703], ["Si", 0.8333, 0.5, 0.1703], ["Si", 0.0, 0.8333, 0.1703], ["Si", 0.0, 0.3333, 0.1703], ["C", 1.0, 0.5, 0.1843], ["C", 0.1667, 0.8333, 0.1843], ["C", 0.0, 0.0, 0.1843], ["C", 0.1667, 0.3333, 0.1843], ["C", 0.3333, 0.6667, 0.1843], ["C", 0.3333, 0.1667, 0.1843], ["C", 0.5, 0.5, 0.1843], ["C", 0.6667, 0.8333, 0.1843], ["C", 0.5, 1.0, 0.1843], ["C", 0.6667, 0.3333, 0.1843], ["C", 0.8333, 0.6667, 0.1843], ["C", 0.8333, 0.1667, 0.1843], ["Si", 1.0, 0.5, 0.227], ["Si", 0.1667, 0.8333, 0.227], ["Si", 0.0, 0.0, 0.227], ["Si", 0.1667, 0.3333, 0.227], ["Si", 0.3333, 0.6667, 0.227], ["Si", 0.3333, 0.1667, 0.227], ["Si", 0.5, 0.5, 0.227], ["Si", 0.6667, 0.8333, 0.227], ["Si", 0.5, 1.0, 0.227], ["Si", 0.6667, 0.3333, 0.227], ["Si", 0.8333, 0.6667, 0.227], ["Si", 0.8333, 0.1667, 0.227], ["C", 0.1667, 0.6667, 0.2412], ["C", 0.3333, 0.0, 0.2412], ["C", 0.1667, 0.1667, 0.2412], ["C", 0.3333, 0.5, 0.2412], ["C", 0.5, 0.8333, 0.2412], ["C", 0.5, 0.3333, 0.2412], ["C", 0.6667, 0.6667, 0.2412], ["C", 0.8333, 0.0, 0.2412], ["C", 0.6667, 0.1667, 0.2412], ["C", 0.8333, 0.5, 0.2412], ["C", 0.0, 0.8333, 0.2412], ["C", 0.0, 0.3333, 0.2412], ["H", 0.1667, 0.6667, 0.2653], ["H", 0.3333, 0.0, 0.2653], ["H", 0.1667, 0.1667, 0.2653], ["H", 0.3333, 0.5, 0.2653], ["H", 0.5, 0.8333, 0.2653], ["H", 0.5, 0.3333, 0.2653], ["H", 0.6667, 0.6667, 0.2653], ["H", 0.8333, 0.0, 0.2653], ["H", 0.6667, 0.1667, 0.2653], ["H", 0.8333, 0.5, 0.2653], ["H", 0.0, 0.8333, 0.2653], ["H", 0.0, 0.3333, 0.2653], ["O", 0.0014, 0.0205, 0.6559], ["O", 0.9201, 0.9402, 0.908], ["O", 0.3423, 0.0255, 0.9081], ["Zr", 0.8342, 0.0081, 0.6847], ["O", 0.1562, 0.5011, 0.8456], ["O", 0.5157, 0.0494, 0.8581], ["Nb", 0.6916, 0.7202, 0.779], ["O", 0.4591, 0.9646, 0.7684], ["O", 0.6618, 0.4709, 0.8486], ["Zr", 0.3717, 0.3401, 0.9369], ["O", 0.2022, 0.6972, 0.9067], ["Zr", 0.2064, 0.2025, 0.6847], ["O", 0.4945, 0.171, 0.7165], ["O", 0.0048, 0.5007, 0.9622], ["Zr", 0.8929, 0.018, 0.8547], ["O", 0.8315, 0.1158, 0.8254], ["O", 0.8117, 0.82, 0.7048], ["O", 0.1744, 0.3276, 0.6552], ["O", 0.5055, 0.6828, 0.7078], ["Zr", 0.8373, 0.5052, 0.6824], ["O", 0.9939, 0.3246, 0.7717], ["O", 0.6794, 0.8275, 0.6549], ["O", 0.0181, 0.3568, 0.9148], ["O", 0.6604, 0.2189, 0.8999], ["O", 0.0554, 0.0438, 0.8134], ["O", 0.8448, 0.6868, 0.9623], ["Zr", 0.0228, 0.8369, 0.8077], ["O", 0.5554, 0.2346, 0.8193], ["Zr", 0.3534, 0.603, 0.8168], ["O", 0.4327, 0.5479, 0.8555], ["O", 0.0575, 0.7329, 0.8417], ["O", 0.0684, 0.2254, 0.8561], ["O", 0.8113, 0.6255, 0.7995], ["O", 0.5083, 0.5239, 0.6539], ["O", 0.005, 0.1697, 0.7084], ["O", 0.2376, 0.3664, 0.8075], ["Zr", 0.4643, 0.7942, 0.7424], ["O", 0.1754, 0.3397, 0.9625], ["Zr", 0.6231, 0.145, 0.6859], ["Zr", 0.5368, 0.2617, 0.8683], ["O", 0.8478, 0.1839, 0.9603], ["O", 0.8083, 0.1479, 0.6554], ["O", 0.0023, 0.5198, 0.6551], ["O", 0.3299, 0.6805, 0.9641], ["O", 0.1828, 0.2115, 0.9103], ["O", 0.1628, 0.0128, 0.7138], ["O", 0.4732, 0.3581, 0.8982], ["O", 0.8552, 0.8179, 0.8413], ["O", 0.3495, 0.3383, 0.7135], ["O", 0.5005, 0.01, 0.6542], ["Zr", 0.2674, 0.3577, 0.8734], ["O", 0.9943, 0.6719, 0.707], ["O", 0.6905, 0.3498, 0.9617], ["O", 0.3609, 0.196, 0.7668], ["Zr", 0.9912, 0.1507, 0.9292], ["O", 0.3236, 0.6681, 0.6544], ["Nb", 0.6266, 0.6544, 0.6839], ["Zr", 0.3219, 0.0064, 0.7428], ["O", 0.3309, 0.8458, 0.7157], ["O", 0.9836, 0.0051, 0.9628], ["O", 0.6713, 0.0112, 0.7076], ["O", 0.1414, 0.5188, 0.7126], ["O", 0.8073, 0.6477, 0.6546], ["O", 0.3273, 0.1693, 0.6548], ["O", 0.3225, 0.489, 0.9117], ["Zr", 0.4445, 0.99, 0.8141], ["O", 0.8151, 0.3308, 0.7073], ["O", 0.6656, 0.5127, 0.7047], ["O", 0.6634, 0.8782, 0.8645], ["O", 0.6831, 0.8346, 0.9619], ["O", 0.5023, 0.5038, 0.9641], ["Zr", 0.5161, 0.3597, 0.7375], ["O", 0.8937, 0.8434, 0.768], ["O", 0.5039, 0.883, 0.9142], ["O", 0.3565, 0.6479, 0.7722], ["Nb", 0.7979, 0.7948, 0.9351], ["O", 0.1674, 0.8218, 0.6551], ["Zr", 0.008, 0.3089, 0.8169], ["Zr", 0.6536, 0.659, 0.8589], ["O", 0.8877, 0.4135, 0.8237], ["O", 0.2605, 0.9851, 0.8128], ["Nb", 0.3332, 0.8944, 0.9328], ["Zr", 0.1909, 0.5328, 0.9346], ["Zr", 0.1991, 0.6926, 0.6841], ["O", 0.4799, 0.9998, 0.9633], ["O", 0.8916, 0.5104, 0.8968], ["Zr", 0.0628, 0.6002, 0.8699], ["O", 0.5718, 0.5522, 0.7594], ["O", 0.3382, 0.1787, 0.9643], ["O", 0.6849, 0.6739, 0.9047], ["O", 0.6785, 0.3296, 0.6551], ["Nb", 0.6256, 0.0104, 0.8869], ["Zr", 0.9922, 0.3378, 0.7278], ["Zr", 0.9899, 0.8352, 0.7283], ["O", 0.5868, 0.6927, 0.8147], ["Nb", 0.7303, 0.4211, 0.8075], ["O", 0.83, 0.1048, 0.8952], ["Zr", 0.265, 0.1893, 0.8081], ["Zr", 0.827, 0.3563, 0.9287], ["O", 0.3393, 0.233, 0.8506], ["O", 0.1819, 0.8461, 0.9627], ["O", 0.6834, 0.3699, 0.7678], ["O", 0.373, 0.791, 0.8272], ["O", 0.13, 0.8517, 0.7631], ["O", 0.6552, 0.8571, 0.762]]}, "structure_after_r2scan": {"lattice_angstrom": [[9.228, 5.328, 0.0], [-9.228, 5.328, 0.0], [0.0, 0.0, 44.368]], "sites_fractional": [["Si", 0.0004, 0.5006, 0.6176], ["Si", 0.1655, 0.8299, 0.6188], ["Si", 0.0006, 0.0008, 0.6184], ["Si", 0.1667, 0.3301, 0.6187], ["Si", 0.3307, 0.6637, 0.6176], ["Si", 0.3309, 0.1631, 0.6179], ["Si", 0.4979, 0.4991, 0.6165], ["Si", 0.666, 0.8294, 0.6172], ["Si", 0.4967, 0.9975, 0.6175], ["Si", 0.6659, 0.3293, 0.6175], ["Si", 0.8283, 0.6623, 0.6177], ["Si", 0.8279, 0.1618, 0.6181], ["C", 0.1655, 0.6649, 0.6031], ["C", 0.3306, 0.997, 0.6037], ["C", 0.1658, 0.1647, 0.6033], ["C", 0.331, 0.4975, 0.6036], ["C", 0.4994, 0.831, 0.6043], ["C", 0.4995, 0.3316, 0.6044], ["C", 0.665, 0.6645, 0.6028], ["C", 0.8322, 0.9978, 0.6039], ["C", 0.6644, 0.1639, 0.6032], ["C", 0.832, 0.4977, 0.6037], ["C", 0.9976, 0.8311, 0.6052], ["C", 0.9979, 0.3307, 0.6053], ["Si", 0.1664, 0.6664, 0.5609], ["Si", 0.3324, 0.9992, 0.5612], ["Si", 0.1664, 0.1661, 0.5611], ["Si", 0.3325, 0.4993, 0.561], ["Si", 0.4999, 0.8329, 0.5612], ["Si", 0.4999, 0.3328, 0.5612], ["Si", 0.6665, 0.6665, 0.5606], ["Si", 0.8332, 0.9997, 0.5611], ["Si", 0.6663, 0.1662, 0.5609], ["Si", 0.8332, 0.4996, 0.561], ["Si", 0.9997, 0.8331, 0.5617], ["Si", 0.9997, 0.3328, 0.5616], ["C", 0.1667, 0.5, 0.5468], ["C", 0.3333, 0.8333, 0.5468], ["C", 0.1667, 1.0, 0.5468], ["C", 0.3333, 0.3333, 0.5468], ["C", 0.5, 0.6667, 0.5468], ["C", 0.5, 0.1667, 0.5468], ["C", 0.6667, 0.5, 0.5468], ["C", 0.8333, 0.8333, 0.5468], ["C", 0.6667, 1.0, 0.5468], ["C", 0.8333, 0.3333, 0.5468], ["C", 0.0, 0.6667, 0.5468], ["C", 0.0, 0.1667, 0.5468], ["Si", 0.1667, 0.5, 0.5042], ["Si", 0.3333, 0.8333, 0.5042], ["Si", 0.1667, 1.0, 0.5042], ["Si", 0.3333, 0.3333, 0.5042], ["Si", 0.5, 0.6667, 0.5042], ["Si", 0.5, 0.1667, 0.5042], ["Si", 0.6667, 0.5, 0.5042], ["Si", 0.8333, 0.8333, 0.5042], ["Si", 0.6667, 1.0, 0.5042], ["Si", 0.8333, 0.3333, 0.5042], ["Si", 0.0, 0.6667, 0.5042], ["Si", 0.0, 0.1667, 0.5042], ["C", 0.1667, 0.6667, 0.4899], ["C", 0.3333, 0.0, 0.4899], ["C", 0.1667, 0.1667, 0.4899], ["C", 0.3333, 0.5, 0.4899], ["C", 0.5, 0.8333, 0.4899], ["C", 0.5, 0.3333, 0.4899], ["C", 0.6667, 0.6667, 0.4899], ["C", 0.8333, 0.0, 0.4899], ["C", 0.6667, 0.1667, 0.4899], ["C", 0.8333, 0.5, 0.4899], ["C", 0.0, 0.8333, 0.4899], ["C", 0.0, 0.3333, 0.4899], ["Si", 0.1667, 0.6667, 0.4474], ["Si", 0.3333, 0.0, 0.4474], ["Si", 0.1667, 0.1667, 0.4474], ["Si", 0.3333, 0.5, 0.4474], ["Si", 0.5, 0.8333, 0.4474], ["Si", 0.5, 0.3333, 0.4474], ["Si", 0.6667, 0.6667, 0.4474], ["Si", 0.8333, 0.0, 0.4474], ["Si", 0.6667, 0.1667, 0.4474], ["Si", 0.8333, 0.5, 0.4474], ["Si", 0.0, 0.8333, 0.4474], ["Si", 0.0, 0.3333, 0.4474], ["C", 1.0, 0.5, 0.4333], ["C", 0.1667, 0.8333, 0.4333], ["C", 0.0, 0.0, 0.4333], ["C", 0.1667, 0.3333, 0.4333], ["C", 0.3333, 0.6667, 0.4333], ["C", 0.3333, 0.1667, 0.4333], ["C", 0.5, 0.5, 0.4333], ["C", 0.6667, 0.8333, 0.4333], ["C", 0.5, 1.0, 0.4333], ["C", 0.6667, 0.3333, 0.4333], ["C", 0.8333, 0.6667, 0.4333], ["C", 0.8333, 0.1667, 0.4333], ["Si", 1.0, 0.5, 0.3907], ["Si", 0.1667, 0.8333, 0.3907], ["Si", 0.0, 0.0, 0.3907], ["Si", 0.1667, 0.3333, 0.3907], ["Si", 0.3333, 0.6667, 0.3907], ["Si", 0.3333, 0.1667, 0.3907], ["Si", 0.5, 0.5, 0.3907], ["Si", 0.6667, 0.8333, 0.3907], ["Si", 0.5, 1.0, 0.3907], ["Si", 0.6667, 0.3333, 0.3907], ["Si", 0.8333, 0.6667, 0.3907], ["Si", 0.8333, 0.1667, 0.3907], ["C", 0.1667, 0.6667, 0.3764], ["C", 0.3333, 0.0, 0.3764], ["C", 0.1667, 0.1667, 0.3764], ["C", 0.3333, 0.5, 0.3764], ["C", 0.5, 0.8333, 0.3764], ["C", 0.5, 0.3333, 0.3764], ["C", 0.6667, 0.6667, 0.3764], ["C", 0.8333, 0.0, 0.3764], ["C", 0.6667, 0.1667, 0.3764], ["C", 0.8333, 0.5, 0.3764], ["C", 0.0, 0.8333, 0.3764], ["C", 0.0, 0.3333, 0.3764], ["H", 0.1667, 0.6667, 0.3523], ["H", 0.3333, 0.0, 0.3523], ["H", 0.1667, 0.1667, 0.3523], ["H", 0.3333, 0.5, 0.3523], ["H", 0.5, 0.8333, 0.3523], ["H", 0.5, 0.3333, 0.3523], ["H", 0.6667, 0.6667, 0.3523], ["H", 0.8333, 0.0, 0.3523], ["H", 0.6667, 0.1667, 0.3523], ["H", 0.8333, 0.5, 0.3523], ["H", 0.0, 0.8333, 0.3523], ["H", 0.0, 0.3333, 0.3523], ["Si", 0.0011, 0.5014, 0.9995], ["Si", 0.1691, 0.8363, 0.9996], ["Si", 0.999, 0.0019, 0.9998], ["Si", 0.1683, 0.3346, 0.0005], ["Si", 0.3343, 0.6704, 0.0007], ["Si", 0.335, 0.1681, 0.0008], ["Si", 0.5021, 0.5023, 0.0007], ["Si", 0.669, 0.8348, 0.9998], ["Si", 0.4985, 0.0016, 0.9997], ["Si", 0.6694, 0.3363, 0.9987], ["Si", 0.8367, 0.6691, 0.0003], ["Si", 0.8348, 0.1694, 0.9981], ["C", 0.1665, 0.6685, 0.0141], ["C", 0.3338, 0.0013, 0.0146], ["C", 0.1666, 0.1673, 0.0141], ["C", 0.3344, 0.5026, 0.0142], ["C", 0.5028, 0.8359, 0.0134], ["C", 0.5031, 0.3354, 0.0142], ["C", 0.6695, 0.6691, 0.014], ["C", 0.833, 0.0027, 0.0136], ["C", 0.6678, 0.1681, 0.0127], ["C", 0.8353, 0.5023, 0.0136], ["C", 0.0022, 0.8363, 0.0135], ["C", 0.0007, 0.3344, 0.0136], ["Si", 0.1661, 0.6667, 0.0566], ["Si", 0.3333, 0.0001, 0.0568], ["Si", 0.1663, 0.1665, 0.0567], ["Si", 0.3331, 0.5002, 0.0567], ["Si", 0.5008, 0.8339, 0.0565], ["Si", 0.501, 0.3335, 0.0566], ["Si", 0.6672, 0.667, 0.0567], ["Si", 0.833, 0.0007, 0.0564], ["Si", 0.6668, 0.1668, 0.056], ["Si", 0.8336, 0.5003, 0.0564], ["Si", 0.0007, 0.8339, 0.0565], ["Si", 0.9999, 0.3332, 0.0564], ["C", 0.1667, 0.5, 0.0708], ["C", 0.3333, 0.8333, 0.0708], ["C", 0.1667, 1.0, 0.0708], ["C", 0.3333, 0.3333, 0.0708], ["C", 0.5, 0.6667, 0.0708], ["C", 0.5, 0.1667, 0.0708], ["C", 0.6667, 0.5, 0.0708], ["C", 0.8333, 0.8333, 0.0708], ["C", 0.6667, 1.0, 0.0708], ["C", 0.8333, 0.3333, 0.0708], ["C", 0.0, 0.6667, 0.0708], ["C", 0.0, 0.1667, 0.0708], ["Si", 0.1667, 0.5, 0.1135], ["Si", 0.3333, 0.8333, 0.1135], ["Si", 0.1667, 1.0, 0.1135], ["Si", 0.3333, 0.3333, 0.1135], ["Si", 0.5, 0.6667, 0.1135], ["Si", 0.5, 0.1667, 0.1135], ["Si", 0.6667, 0.5, 0.1135], ["Si", 0.8333, 0.8333, 0.1135], ["Si", 0.6667, 1.0, 0.1135], ["Si", 0.8333, 0.3333, 0.1135], ["Si", 0.0, 0.6667, 0.1135], ["Si", 0.0, 0.1667, 0.1135], ["C", 0.1667, 0.6667, 0.1277], ["C", 0.3333, 0.0, 0.1277], ["C", 0.1667, 0.1667, 0.1277], ["C", 0.3333, 0.5, 0.1277], ["C", 0.5, 0.8333, 0.1277], ["C", 0.5, 0.3333, 0.1277], ["C", 0.6667, 0.6667, 0.1277], ["C", 0.8333, 0.0, 0.1277], ["C", 0.6667, 0.1667, 0.1277], ["C", 0.8333, 0.5, 0.1277], ["C", 0.0, 0.8333, 0.1277], ["C", 0.0, 0.3333, 0.1277], ["Si", 0.1667, 0.6667, 0.1703], ["Si", 0.3333, 0.0, 0.1703], ["Si", 0.1667, 0.1667, 0.1703], ["Si", 0.3333, 0.5, 0.1703], ["Si", 0.5, 0.8333, 0.1703], ["Si", 0.5, 0.3333, 0.1703], ["Si", 0.6667, 0.6667, 0.1703], ["Si", 0.8333, 0.0, 0.1703], ["Si", 0.6667, 0.1667, 0.1703], ["Si", 0.8333, 0.5, 0.1703], ["Si", 0.0, 0.8333, 0.1703], ["Si", 0.0, 0.3333, 0.1703], ["C", 1.0, 0.5, 0.1843], ["C", 0.1667, 0.8333, 0.1843], ["C", 0.0, 0.0, 0.1843], ["C", 0.1667, 0.3333, 0.1843], ["C", 0.3333, 0.6667, 0.1843], ["C", 0.3333, 0.1667, 0.1843], ["C", 0.5, 0.5, 0.1843], ["C", 0.6667, 0.8333, 0.1843], ["C", 0.5, 1.0, 0.1843], ["C", 0.6667, 0.3333, 0.1843], ["C", 0.8333, 0.6667, 0.1843], ["C", 0.8333, 0.1667, 0.1843], ["Si", 1.0, 0.5, 0.227], ["Si", 0.1667, 0.8333, 0.227], ["Si", 0.0, 0.0, 0.227], ["Si", 0.1667, 0.3333, 0.227], ["Si", 0.3333, 0.6667, 0.227], ["Si", 0.3333, 0.1667, 0.227], ["Si", 0.5, 0.5, 0.227], ["Si", 0.6667, 0.8333, 0.227], ["Si", 0.5, 1.0, 0.227], ["Si", 0.6667, 0.3333, 0.227], ["Si", 0.8333, 0.6667, 0.227], ["Si", 0.8333, 0.1667, 0.227], ["C", 0.1667, 0.6667, 0.2412], ["C", 0.3333, 0.0, 0.2412], ["C", 0.1667, 0.1667, 0.2412], ["C", 0.3333, 0.5, 0.2412], ["C", 0.5, 0.8333, 0.2412], ["C", 0.5, 0.3333, 0.2412], ["C", 0.6667, 0.6667, 0.2412], ["C", 0.8333, 0.0, 0.2412], ["C", 0.6667, 0.1667, 0.2412], ["C", 0.8333, 0.5, 0.2412], ["C", 0.0, 0.8333, 0.2412], ["C", 0.0, 0.3333, 0.2412], ["H", 0.1667, 0.6667, 0.2653], ["H", 0.3333, 0.0, 0.2653], ["H", 0.1667, 0.1667, 0.2653], ["H", 0.3333, 0.5, 0.2653], ["H", 0.5, 0.8333, 0.2653], ["H", 0.5, 0.3333, 0.2653], ["H", 0.6667, 0.6667, 0.2653], ["H", 0.8333, 0.0, 0.2653], ["H", 0.6667, 0.1667, 0.2653], ["H", 0.8333, 0.5, 0.2653], ["H", 0.0, 0.8333, 0.2653], ["H", 0.0, 0.3333, 0.2653], ["O", 0.0016, 0.0157, 0.6557], ["O", 0.9185, 0.9272, 0.908], ["O", 0.349, 0.0138, 0.907], ["Zr", 0.8321, 0.9994, 0.6842], ["O", 0.1463, 0.4779, 0.846], ["O", 0.5293, 0.0406, 0.8563], ["Nb", 0.6834, 0.6992, 0.7804], ["O", 0.4473, 0.9386, 0.7689], ["O", 0.6524, 0.4476, 0.8492], ["Zr", 0.3724, 0.3371, 0.9373], ["O", 0.1968, 0.6857, 0.9075], ["Zr", 0.2014, 0.1913, 0.6838], ["O", 0.4907, 0.1563, 0.7165], ["O", 0.0022, 0.4938, 0.9622], ["Zr", 0.888, 0.9931, 0.8555], ["O", 0.8264, 0.0846, 0.8247], ["O", 0.8093, 0.8117, 0.7047], ["O", 0.1737, 0.3221, 0.6553], ["O", 0.5014, 0.6674, 0.7082], ["Zr", 0.8339, 0.4966, 0.6826], ["O", 0.9967, 0.306, 0.7719], ["O", 0.6778, 0.8208, 0.655], ["O", 0.0138, 0.3471, 0.9148], ["O", 0.6545, 0.2002, 0.9011], ["O", 0.058, 0.024, 0.8163], ["O", 0.8444, 0.6807, 0.9626], ["Zr", 0.0174, 0.8164, 0.8083], ["O", 0.5228, 0.2147, 0.819], ["Zr", 0.3449, 0.5785, 0.8182], ["O", 0.4265, 0.5234, 0.8561], ["O", 0.0485, 0.7035, 0.8408], ["O", 0.0528, 0.2032, 0.8581], ["O", 0.8025, 0.5994, 0.7995], ["O", 0.5056, 0.5174, 0.6537], ["O", 0.0033, 0.1622, 0.7079], ["O", 0.2346, 0.3394, 0.8112], ["Zr", 0.4453, 0.7625, 0.7435], ["O", 0.174, 0.3358, 0.9628], ["Zr", 0.6235, 0.1371, 0.6856], ["Zr", 0.5255, 0.2402, 0.87], ["O", 0.8452, 0.1787, 0.9605], ["O", 0.8066, 0.1416, 0.6553], ["O", 0.0004, 0.5151, 0.6552], ["O", 0.3265, 0.6756, 0.9638], ["O", 0.1799, 0.2005, 0.9114], ["O", 0.1582, 0.9993, 0.714], ["O", 0.4758, 0.3469, 0.8996], ["O", 0.8479, 0.7921, 0.8417], ["O", 0.3431, 0.3235, 0.7136], ["O", 0.4991, 0.0051, 0.6541], ["Zr", 0.2539, 0.3368, 0.8736], ["O", 0.9904, 0.6624, 0.7073], ["O", 0.6866, 0.344, 0.9619], ["O", 0.3531, 0.1761, 0.7665], ["Zr", 0.9878, 0.1404, 0.9295], ["O", 0.3215, 0.6619, 0.6543], ["Nb", 0.625, 0.6449, 0.6838], ["Zr", 0.318, 0.9904, 0.7423], ["O", 0.3272, 0.8292, 0.7159], ["O", 0.9815, 0.9989, 0.9629], ["O", 0.6744, 0.0066, 0.7071], ["O", 0.142, 0.5113, 0.7132], ["O", 0.8041, 0.6409, 0.6548], ["O", 0.3259, 0.1634, 0.6546], ["O", 0.3149, 0.4762, 0.9112], ["Zr", 0.4376, 0.9636, 0.8146], ["O", 0.8159, 0.3244, 0.7074], ["O", 0.6611, 0.5033, 0.7051], ["O", 0.661, 0.8583, 0.8663], ["O", 0.6816, 0.83, 0.9619], ["O", 0.5002, 0.5015, 0.9642], ["Zr", 0.5067, 0.3415, 0.7374], ["O", 0.8851, 0.8238, 0.7695], ["O", 0.4988, 0.8651, 0.9148], ["O", 0.3399, 0.6172, 0.7737], ["Nb", 0.7942, 0.7854, 0.9358], ["O", 0.1666, 0.8172, 0.6553], ["Zr", 0.9979, 0.2803, 0.817], ["Zr", 0.6468, 0.636, 0.8605], ["O", 0.8644, 0.3719, 0.8227], ["O", 0.2536, 0.958, 0.814], ["Nb", 0.3326, 0.8833, 0.9333], ["Zr", 0.1866, 0.5211, 0.9354], ["Zr", 0.1944, 0.6829, 0.6834], ["O", 0.4793, 0.9941, 0.963], ["O", 0.8843, 0.4949, 0.8969], ["Zr", 0.0584, 0.5818, 0.8712], ["O", 0.5634, 0.5282, 0.7615], ["O", 0.3372, 0.1756, 0.9643], ["O", 0.6828, 0.6585, 0.906], ["O", 0.6777, 0.3242, 0.6551], ["Nb", 0.6221, 0.9933, 0.8877], ["Zr", 0.992, 0.3285, 0.7281], ["Zr", 0.9847, 0.8237, 0.729], ["O", 0.5805, 0.6744, 0.8161], ["Nb", 0.7153, 0.3958, 0.8077], ["O", 0.8238, 0.0887, 0.8965], ["Zr", 0.2732, 0.1684, 0.8104], ["Zr", 0.82, 0.343, 0.9297], ["O", 0.3232, 0.2033, 0.8546], ["O", 0.1814, 0.843, 0.9625], ["O", 0.6712, 0.3435, 0.7681], ["O", 0.3675, 0.7679, 0.8291], ["O", 0.1254, 0.8381, 0.7631], ["O", 0.6402, 0.8283, 0.7617]]}, "definitions": "The barrier for holes is the channel's valence edge less the insulator's, and that for electrons is the insulator's conduction edge less the channel's. By our own rule, the glass's valence edge passes over one filled level for every 20 anions, which in oxides usually puts it 0.2 to 0.7 eV under the highest, and with nitrogen can put it further. Its conduction edge passes over up to as many empty levels that are spread over fewer than ten atoms.", "run_times": ["r²SCAN and HSE06 on the channel's crystal (8 atoms): 8 s on 16 vCPUs (Intel Xeon).", "melt, quench and vibrations of the glass with PET-MAD, 6 runs (93 atoms): 754 to 887 s each on 4 vCPUs (Intel Xeon).", "r²SCAN relaxation of the glass in the DFT code, 6 runs (93 atoms): 118 to 529 s each on 16 vCPUs (AMD EPYC, Intel Xeon).", "levels of the glass in the DFT code, once with HSE06 and twice with dielectric-dependent PBE0, 6 runs (93 atoms): 171 to 803 s each on 16 vCPUs (AMD EPYC, Intel Xeon).", "melt and quench of the insulator on the channel with PET-MAD, 10 runs (273 atoms): 544 to 1,616 s each on 16 vCPUs (AMD EPYC, Intel Xeon).", "r²SCAN relaxation of the stack in the DFT code, 10 runs (369 atoms): 188 to 646 s each on 16 vCPUs (AMD EPYC, Intel Xeon)."]}